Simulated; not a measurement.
{"formula": "Rb2MnSiSe4", "space_group": "Fddd", "property": "altermagnetism and spin splitting", "method": {"name": "r²SCAN+rVV10", "program": "dft", "known_error": "Its classing of a given order agreed with a second analysis for all 137 antiferromagnets in our tests, so it is as sure as the calculated order and structure."}, "notes": ["These values belong to the calculated collinear order, which may well not be the real one, and another order would have others.", "The remaining notes are on the crystal's structure and ground state.", "Without a U, the gap in r²SCAN+rVV10 of a compound with moments on an open d shell can be several times too narrow.", "r²SCAN+rVV10 can choose the wrong magnetic order, or give one to a crystal that really has none."], "values": {"is_altermagnet": false, "largest_spin_moment_within_a_sphere_μB": 4.19}, "structure": {"origin_choice": 2, "cell": {"a": 6.008, "b": 13.545, "c": 24.499}, "sites": [["Rb", "16g", 0.125, 0.125, 0.3044], ["Mn", "8a", 0.125, 0.125, 0.125], ["Si", "8b", 0.125, 0.125, 0.625], ["Se", "32h", 0.0955, 0.2768, 0.8217]], "relaxed_in": "r²SCAN+rVV10", "starting_structure": "a calculated one from the Alexandria database"}, "ground_state": {"method": "r²SCAN+rVV10", "program": "dft", "energy_above_hull_meV_per_atom": 38, "magnetic_order": "antiferromagnetic"}, "notes_on_the_results": {"notes": ["In the calculated order, spins are opposed in all of the Mn–Mn pairs at 6.01 Å and in 1/4 at 7.16 Å. The real crystal's pattern can be another.", "It isn't an altermagnet, since a translation takes one spin's atoms to the other's, which makes the two spins' bands the same at every k-point. None of the orders that were searched is one."]}}